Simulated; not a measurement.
{"formula": "CuBSe2", "space_group": "Pna2_1", "property": "self-trapping of a carrier as a small polaron", "of": {"carrier": "electron"}, "method": {"name": "r²SCAN supercell at one k-point, searched from several distortions in PBEsol, with the carrier's self-interaction avoided by taking its energy from an orbital of the distorted, neutral cell and its forces from a run with a twentieth of it", "program": "VASP 6.6.1, with our DFT code for the permittivities", "known_error": "In 34 cases in oxides and halides, of which only three were free holes, it agreed with measurement on whether a carrier traps itself."}, "notes": ["A starting distortion around a single atom was calculated for B and Cu, and for no other element.", "The remaining notes are on the crystal's structure and ground state.", "r²SCAN puts Cu's and Ag's filled d levels too high, so such a compound's gap is typically 0.6 to 1.1 eV too narrow, and can close."], "caution": "Some of these results are doubtful; see the notes after them.", "values": {"trapping_energy_eV": 0.0}, "structure": {"cell": {"a": 6.137, "b": 7.381, "c": 5.986}, "sites": [["Cu", "4a", 0.0876, 0.1257, 0], ["B", "4a", 0.0647, 0.6266, 0.0084], ["Se", "4a", 0.0577, 0.6044, 0.6558], ["Se", "4a", 0.1072, 0.144, 0.607]], "relaxed_in": "r²SCAN", "starting_structure": "a calculated one from the Alexandria database"}, "ground_state": {"method": "r²SCAN", "program": "our DFT code", "energy_above_hull_meV_per_atom": 44, "magnetic_order": "none"}, "notes_on_the_results": {"notes": ["The supercell has 64 atoms, and its images lie 11.3 Å apart. In that cell, at one mean-value k-point, away from Γ, VASP relaxed three starting distortions with PBEsol, in which none bound the electron, and then the likeliest of them with r²SCAN. In r²SCAN, at that k-point, the undistorted cell's lowest empty orbital is 41% on Se, 37% on B and 22% on Cu, counting only what lies within spheres about the atoms, which would miss much of it if it is s-like.", "No self-trapped electron was found. From the likeliest starting structure it spread too far to count as localised in both functionals, even when the forces that it exerts on the atoms were artificially increased. So the trapping energy is given as 0. A large polaron, wider than the cell, isn't ruled out.", "Another form of this crystal is 2 meV per atom lower, so this one may be unstable to a distortion that this supercell can't hold."]}, "run_times": {"this_property": ["Our DFT code, r²SCAN single point (16 atoms, 36 k-points): 13 s on 4 vCPUs (AMD EPYC).", "Our DFT code, r²SCAN DFPT Γ-point phonons, permittivity and Born charges with their ground state (16 atoms, 72 k-points, further k-points of its own for the field's response): 2.1 min on 16 vCPUs (AMD EPYC)."]}}